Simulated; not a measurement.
{"formula": "LaMg", "space_group": "Pm-3m", "property": "relaxed structure and ground state", "method": {"name": "rVV10", "program": "VASP 6.6.1", "in_general": "The crystal is relaxed with density functional theory in VASP, a plane-wave PAW code, using rVV10, a nonlocal van der Waals functional, with spin. DFT starts from a learned potential's guess (PET-MAD or PET-OMat) where that lies near the starting structure, and from the starting structure too where the guess goes far. A few collinear magnetic orders are tried wherever a moment survives, and the relaxation keeps the starting symmetry unless such an order lowers it. All this is at 0 K, for perfectly ordered crystals, without zero-point energy, spin–orbit coupling or a Hubbard U. VASP gives the energies, forces and stresses, and our own optimiser moves the atoms and the cell, with the stress corrected for the finite cutoff."}, "values": {"volume_Å3_per_atom": 31.12, "density_g_per_cm3": 4.35, "formation_energy_eV_per_atom": -0.117, "band_gap_eV": 0.0, "magnetic_order": "none"}, "structure": {"cell": {"a": 3.963}, "sites": [["La", "1a", 0, 0, 0], ["Mg", "1b", 0.5, 0.5, 0.5]], "relaxed_in": "rVV10", "starting_structure": "a measured one from the Crystallography Open Database", "before_relaxation": {"space_group": "Pm-3m", "cell": {"a": 3.97}, "sites": [["La", "1a", 0, 0, 0], ["Mg", "1b", 0.5, 0.5, 0.5]]}}, "measured": ["Measured at an unlisted temperature: a = 3.970 Å (Iandelli and Palenzona, Journal of the Less-Common Metals 9, 1, 1965; COD 1523871). The relaxed volume is 0.5% smaller."], "notes_on_the_results": {"notes": ["Relaxed LaMg: space group Pm-3m, 2 atoms in the primitive cell, 31.12 Å³ per atom, 4.35 g/cm³", "Neighbours: La has 8 Mg at 3.43 Å and 6 La at 3.96 Å. Mg has 8 La at 3.43 Å [cube]. The shortest Mg–Mg distance is 3.96 Å.", "Formation energy: −0.117 eV per atom, from double hcp La (space group P6_3/mmc) and hcp Mg (space group P6_3/mmc).", "Magnetism: no moments. No lower state came from starting with parallel spins.", "Band gap (rVV10): none, so it is a metal. The density of states at the Fermi level, averaged over about 0.1 eV, is 1.09 per eV per atom."]}, "run_times": {"this_calculation": ["VASP, rVV10 single point, 3 runs (2 atoms, light settings): from 9 s (686 k-points) to 31 s (5×5×5 k-mesh, spin-polarised) on 16 vCPUs (AMD EPYC), summing to 55 s.", "The learned potential PET-OMat, finite-difference Hessian to precondition DFT's relaxation, 2 runs (2 atoms): 15 to 16 s each on 4 vCPUs (AMD EPYC).", "VASP, rVV10 relaxation, 2 runs (2 atoms): 37 s (686 k-points, 4 steps) and 44 s (2,048 k-points, 3 steps) on 16 vCPUs (AMD EPYC).", "VASP, rVV10 single point with band energies (2 atoms, 686 k-points, bands at 100 k-points): 20 s on 16 vCPUs (Intel Xeon).", "Together these used 44 vCPU-minutes."]}}